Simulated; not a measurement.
{"formula": "PaTi2O6", "space_group": "P-31m", "property": "Bader charges", "method": {"name": "r²SCAN, with Bader's analysis of the density", "program": "our DFT code", "known_error": "In our tests on over 100 crystals, our DFT code's and VASP's mean charges of an element differed by 0.01 e in the median, and by about 0.3 e at most, in perchlorates, where our DFT code's match a calculation with all the electrons."}, "notes": ["A Bader charge is not an oxidation state: in a salt it's usually smaller, and in an alloy it also counts how the atoms share the space.", "Our own script averages the atoms' charges, and gives any maximum of the density on a bond between two like atoms of a non-metal or metalloid to those atoms.", "The values leave out spin–orbit coupling.", "The remaining notes are on the crystal's structure and ground state.", "Few compounds of Pa have been made, so a missing competing phase is likelier than usual.", "r²SCAN can choose the wrong magnetic order, or give one to a crystal that really has none."], "caution": "The crystal's structure or ground state is in some doubt; see the notes after the results.", "values": {"mean_charges_e": {"Pa": 3.05, "Ti": 2.21, "O": -1.25}, "mean_basin_volumes_Å3": {"Pa": 15.8, "Ti": 7.2, "O": 13.0}}, "structure": {"cell": {"a": 5.078, "c": 4.842}, "sites": [["Pa", "1a", 0, 0, 0], ["Ti", "2d", "1/3", "2/3", 0.5], ["O", "6k", 0.3474, 0, 0.2724]], "relaxed_in": "r²SCAN", "starting_structure": "a calculated one from the Alexandria database"}, "ground_state": {"method": "r²SCAN", "program": "our DFT code", "energy_above_hull_meV_per_atom": 14, "magnetic_order": "antiferromagnetic", "kind_of_order_is_decided_in_this_method": false}, "notes_on_the_results": {"notes": ["The remaining notes are on the crystal's structure and ground state.", "The crystal lies 14 meV per atom above another structure of this formula, one built by analogy with a form of UTi₂O₆, in space group C2/m.", "The magnetic order is undecided, since the states that were compared may fill their orbitals differently.", "In its magnetic order, a distortion strains the crystal by up to 1.0% and shifts atoms by up to 0.07 Å, which is averaged out in the structure that is given.", "In r²SCAN, a gap as narrow as this crystal's is often half the real one, or less."]}, "run_times": {"this_property": ["Our DFT code, r²SCAN single point with Bader charges (18 atoms, 256 k-points, spin-polarised): 40 s on 16 vCPUs (Intel Xeon)."]}}